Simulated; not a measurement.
{"formula": "BaNi(CO3)2", "space_group": "R-3", "property": "magnetic ground state among collinear orders", "method": {"name": "r²SCAN+U (U = 2.4 eV on Ni)", "program": "dft", "known_error": "On oxides and halides with a U in our tests, it told rightly whether a magnet has a net moment or is an antiferromagnet in 158 of 184, missed measured ordered moments by 0.3 μB on average, and gave an order to 10 of 11 that really have none. Its competing phases and elements may have used any of our builds. Put on one zero, their energies agreed within 0.13 meV per atom in nine of ten, but about one magnetic run in fifty ended in another state."}, "notes": ["The moments are spins alone, and a site's is that within a sphere whose radius is about 0.4 of its atom's shortest bond.", "In our tests on oxides of divalent Mn or Ni, the gap in r²SCAN with a U was mostly too narrow, by up to 1.8 eV.", "The nearest spins form triangles, whose three spins can't all be opposed. So a non-collinear order, which this search leaves out, may be lower."], "caution": "Some of these results are doubtful; see the notes after them.", "values": {"magnetic_order": "antiferromagnetic", "kind_of_order_is_decided_in_this_method": true, "net_moment_μB_per_formula_unit": 0.0, "site_moments_μB": {"Ni": [1.74, -1.74]}, "list_of_orders": [{"order": "the ground state's order (spins opposed in 2/3 of the Ni–Ni pairs at 4.98 Å and 1/3 at 6.39 Å)", "energy_meV_per_magnetic_atom": -3.5}, {"order": "spins opposed in 2/3 of the Ni–Ni pairs at 4.98 Å and 2/3 at 6.39 Å", "energy_meV_per_magnetic_atom": -3.5}, {"order": "spins opposed in none of the Ni–Ni pairs at 4.98 Å and all at 6.39 Å", "energy_meV_per_magnetic_atom": 0.0}, {"order": "parallel spins", "energy_meV_per_magnetic_atom": 0}]}, "structure": {"cell": {"a": 4.982, "c": 17.132}, "sites": [["Ba", "3a", 0, 0, 0], ["Ni", "3b", 0, 0, 0.5], ["C", "6c", 0, 0, 0.2353], ["O", "18f", 0.0791, 0.2883, 0.238]], "relaxed_in": "r²SCAN+U (U = 2.4 eV on Ni)", "starting_structure": "a guess, made by putting other elements into a known structure and scaling its cell"}, "ground_state": {"method": "r²SCAN+U", "program": "dft", "energy_above_hull_meV_per_atom": 34}, "notes_on_the_results": {"notes": ["By their coarse meshes of k-points, the list's energies can be several meV off.", "Spins are opposed in 2/3 of the Ni–Ni pairs at 4.98 Å and in 1/3 at 6.39 Å. The spins form alternating (101) layers, 4.2 Å apart.", "This is the lowest state found from five collinear starts. The list's distances and energies, per Ni, are from rougher runs with fewer k-points, on the structure relaxed from parallel spins. With the full k-points, and relaxed only where that promised a gain, this state lies 3.5 meV per Ni below parallel spins. Relaxing this order promised next to no gain, so its structure is the one to which the parallel start relaxed. The list leaves out the state without moments, which lies at +2657."]}}